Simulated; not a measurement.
{"formula": "NaSr2OsO6", "space_group": "P2_1/c", "property": "magnetic moments under pressure", "method": {"name": "r²SCAN, from cells of slightly less and more volume with the shape and atoms relaxed, at 0 K", "program": "dft", "known_error": "In our tests of r²SCAN on three strongly magnetic metals, the net moment's fall with pressure was within 12% of the measured one in two of them, but three times too small in YFe₂, and in 29 crystals whose d ln m/d ln V was 1 or more, another meta-GGA found no magnetic order in half, and typically differed by a factor of two in the rest."}, "notes": ["The values leave out spin–orbit coupling.", "The remaining notes are on the crystal's structure and ground state.", "Without a U, r²SCAN can turn an insulating oxide or halide with moments into a metal.", "The magnetic orders were compared without spin–orbit coupling, which is strong on Os, and can change which is lowest.", "r²SCAN can give a metal moments that are too large, or that the real one lacks, and can choose the wrong order."], "caution": "The crystal's structure or ground state is in some doubt; see the notes after the results.", "values": {"log_moment_slope_with_log_volume": 0.45, "hydrostatic_bulk_modulus_GPa": 83.9}, "structure": {"cell": {"a": 5.665, "b": 5.828, "c": 9.935, "beta": 125.24}, "sites": [["Na", "2a", 0, 0, 0], ["Sr", "4e", 0.2567, 0.0521, 0.7462], ["Os", "2d", 0.5, 0, 0.5], ["O", "4e", 0.1967, 0.0221, 0.273], ["O", "4e", 0.2635, 0.6801, 0.0371], ["O", "4e", 0.3697, 0.2347, 0.042]], "relaxed_in": "r²SCAN", "starting_structure": "a calculated one from the Open Quantum Materials Database"}, "ground_state": {"method": "r²SCAN", "program": "dft", "energy_above_hull_meV_per_atom": 0, "magnetic_order": "ferromagnetic"}, "notes_on_the_results": {"notes": ["With 2% less and more volume (steps of 0.02 in ln V), and the shape and atoms relaxed, in the same magnetic order, the pressure changes by +1.77 and −1.59 GPa, which is a bulk modulus of 83.9 GPa. Each 1% of volume changes a by 0.24%, b by 0.49% and c by 0.28%, and the angles too.", "The integral of the spin density's size, which is 0.11 μB per atom, changes by −0.76% when squeezed and by +1.04% when stretched, so d ln m/d ln V is 0.45. The net moment doesn't change.", "The remaining notes are on the crystal's structure and ground state.", "Learned potentials relaxed some other structures of this formula and put them higher, and DFT didn't calculate them, so one may still be lower."]}, "run_times": {"this_property": ["r²SCAN relaxation in a fixed cell, 7 runs (20 atoms, 350 k-points, spin-polarised): from 44 s (4 steps) to 1.9 min (5 steps) on 16 vCPUs (AMD EPYC), summing to 9.5 min."]}}